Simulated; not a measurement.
{"formula": "CeRhSi2", "space_group": "Cmcm", "property": "altermagnetism and spin splitting", "method": {"name": "r²SCAN", "program": "dft", "known_error": "Its classing of a given order agreed with a second analysis for all 137 antiferromagnets in our tests, so it is as sure as the calculated order and structure."}, "notes": ["In the calculated order, spins are opposed in half of the Ce–Ce pairs at 4.13 Å and in all at 4.16 Å. The real crystal's pattern can be another.", "The remaining notes are on the crystal's structure and ground state.", "r²SCAN leaves the 4f electron of trivalent Ce at the Fermi level, which can make an insulator a metal. A partly filled 4f shell has several states in r²SCAN, and a calculation can end in one that is up to 0.1 eV per atom above the lowest.", "r²SCAN can give a metal moments that are too large, or that the real one lacks, and can choose the wrong order."], "caution": "The crystal's structure or ground state is in some doubt; see the notes after the results.", "values": {"is_altermagnet": false, "largest_spin_moment_within_a_sphere_μB": 0.75}, "structure": {"cell": {"a": 4.236, "b": 16.81, "c": 4.162}, "sites": [["Ce", "4c", 0, 0.1061, 0.25], ["Rh", "4c", 0, 0.3209, 0.25], ["Si", "4c", 0, 0.4615, 0.25], ["Si", "4c", 0, 0.7506, 0.25]], "relaxed_in": "r²SCAN", "starting_structure": "a calculated one from the Materials Project"}, "ground_state": {"method": "r²SCAN", "program": "dft", "energy_above_hull_meV_per_atom": 14, "magnetic_order": "antiferromagnetic"}, "notes_on_the_results": {"notes": ["It isn't an altermagnet, since a translation takes one spin's atoms to the other's, which makes the two spins' bands the same at every k-point. None of the orders that were searched is one.", "The remaining notes are on the crystal's structure and ground state.", "Learned potentials relaxed some other structures of this formula and put them higher, and DFT didn't calculate them, so one may still be lower.", "In its magnetic order, a distortion strains the crystal by up to 0.2%, which is averaged out in the structure that is given."]}}